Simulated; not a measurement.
{"formula": "Cd3O2", "space_group": "Cc", "property": "Bader charges", "method": {"name": "r²SCAN, with Bader's analysis of the density", "program": "our DFT code", "known_error": "In our tests on over 100 crystals, our DFT code's and VASP's mean charges of an element differed by 0.01 e in the median, and by about 0.3 e at most, in perchlorates, where our DFT code's match a calculation with all the electrons."}, "notes": ["Sites are numbered by element in the order of the structure's list, and are given only where an element's atoms differ by 0.05 e or more.", "A Bader charge is not an oxidation state: in a salt it's usually smaller, and in an alloy it also counts how the atoms share the space.", "Our own script averages the atoms' charges, and gives any maximum of the density on a bond between two like atoms of a non-metal or metalloid to those atoms.", "The remaining notes are on the crystal's structure and ground state.", "The gap of an oxide of Zn, Cd, In or tetravalent Sn in r²SCAN is often half the real one."], "structure": {"cell": {"a": 5.826, "b": 10.12, "c": 5.962, "beta": 109.21}, "sites": [["Cd", "4a", 0.0011, 0.062, 0.0092], ["Cd", "4a", 0, 0.2221, 0.5], ["Cd", "4a", 0.4278, 0.082, 0.4991], ["O", "4a", 0.1052, 0.2499, 0.893], ["O", "4a", 0.1095, 0.414, 0.3937]], "relaxed_in": "r²SCAN", "starting_structure": "a calculated one from the Alexandria database"}, "values": {"mean_charges_e": {"Cd": 0.8, "O": -1.2}, "charges_of_unlike_sites_e": {"Cd1": 0.67, "Cd2": 0.86, "Cd3": 0.87}, "mean_basin_volumes_Å3": {"Cd": 18.4, "O": 13.9}}, "ground_state": {"method": "r²SCAN", "program": "our DFT code", "energy_above_hull_meV_per_atom": 89, "magnetic_order": "none"}, "run_times": {"this_property": ["Our DFT code, r²SCAN single point with Bader charges (10 atoms, 240 k-points): 52 s on 4 vCPUs (Intel Xeon)."]}}